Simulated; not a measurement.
{"material": "amorphous As₂₂Se₇₈", "family": "infrared chalcogenide glasses", "design": {"base": "Se", "second": "As", "second_percent": 22, "third": null, "third_percent": 0, "fourth": null, "fourth_percent": 0}, "nominal_atomic_percent": {"As": 22.0, "Se": 78.0}, "method": "One cell of this glass, which learned potentials quenched from the melt and DFT then relaxed. One cell's values scatter about the glass's. The melts were cooled under a load, which was chosen to bring six trial glasses near their measured densities. So fast a quench leaves more disorder than a real glass has, and the composition may really crystallise or unmix. VASP then calculated the cells in r²SCAN+rVV10 at one k-point, without spin. A cell counts as relaxed if no force is over 0.15 eV/Å. A learned potential proposes how the ions follow a strain or a field, and directions in which it slides are pinned. That can leave one cell's modulus a fifth too high. The moduli are Voigt's averages, an upper bound. Neighbours are counted within 0.4 Å of the sum of their covalent radii but not across four-membered rings, and their means are over the atoms. The mean bond length averages each kind of bond's median. The formation energy is from the elements' crystals and molecules, whose runs had their own cutoff and k-meshes, with no correction. The electrons' responses are plain r²SCAN's. The spectrum is of independent electrons on a finer mesh, with the empty bands raised by HSE06's shift. Tauc's line is fitted where α is 100,000 to 400,000 per cm. The index is at 1550 nm, from that spectrum alone. The index leaves out the defects' absorption, below the Tauc gap or under 0.25 eV in r²SCAN. A nearly gapless cell's index can be a fifth from the others'.", "check_against_measurements": {"summary": "Against measurements on chalcogenide films and glasses, this method's mean error, and its root-mean-square error in a change, were: density 3% low and 4% (32 cases, and 1 with no value); Young's modulus 14% low and 20% (32 cases); index 7% high and 11% (18 cases); dielectric constant κ 4% high and 24% (8 cases, and 2 with no value); Tauc gap 22% low and 29% (27 cases). Over amorphous materials of all sorts, they were 1% high and 2% for 50 bond lengths, and 1% high and 13% for 53 coordination numbers. Between like materials the Tauc gap did no better than predicting no change. There were too few cases to judge dielectric constant κ. No formation energy or thermal conductivity was compared.", "properties": {"density": {"bar": "met", "least_change_taken_as_resolved": "10%"}, "Young's modulus": {"bar": "missed, with an error in a change of 20%, against a bar of 13% and 44% for predicting no change", "least_change_taken_as_resolved": "22%"}, "refractive index": {"bar": "missed, with an error in a change of 11%, against a bar of 3.5% and 22% for predicting no change", "least_change_taken_as_resolved": "13%"}, "mean bond length": {"bar": "missed, with an error in a change of 2.7% among films, against a bar of 2% and 22% for predicting no change", "least_change_taken_as_resolved": "4%"}, "mean coordination number": {"bar": "missed, with an error in a change of 13% (15% among films), against a bar of 10% and 69% for predicting no change", "least_change_taken_as_resolved": "17%"}}, "failed": {"Tauc gap, between like materials": "an error in a change of 29%, against a bar of 9% and 24% for predicting no change"}}, "atoms_in_the_cell": {"As": 22, "Se": 78}, "density_g_per_cm3": 4.196, "youngs_modulus_gpa": 12.373, "mean_coordination": 2.22, "mean_bond_length_angstrom": 2.4, "formation_energy_ev_per_atom": 0.02, "static_dielectric_constant": 8.705, "refractive_index": 2.678, "tauc_gap_ev": 1.573, "bulk_modulus_gpa": 10.362, "shear_modulus_gpa": 4.755, "electronic_dielectric_constant": 7.017, "hse06_gap_between_levels_at_gamma_ev": 1.953, "failures": [], "structure_from_the_learned_potential": {"cubic_cell_side_angstrom": 14.556, "positions_angstrom": {"As": [[9.22, 8.006, 1.774], [13.441, 12.992, 2.314], [7.57, 10.273, 9.0], [12.282, 12.53, 10.694], [14.194, 10.158, 6.326], [8.555, 13.265, 3.985], [12.638, 6.764, 5.819], [8.741, 12.987, 7.513], [6.138, 5.619, 14.391], [11.725, 0.051, 13.807], [2.553, 13.336, 6.202], [7.428, 2.582, 2.007], [4.867, 10.657, 12.619], [10.708, 3.868, 6.705], [2.587, 10.272, 7.751], [7.856, 4.329, 11.076], [7.359, 12.486, 13.425], [11.775, 14.286, 4.926], [10.503, 4.066, 3.42], [11.133, 6.393, 13.375], [4.887, 1.987, 4.173], [13.56, 9.437, 1.295]], "Se": [[6.155, 0.606, 2.606], [10.131, 3.899, 10.38], [6.037, 2.483, 8.401], [4.186, 1.729, 11.315], [4.018, 14.084, 10.509], [3.247, 1.028, 6.865], [7.023, 12.947, 5.82], [0.614, 12.492, 14.315], [0.503, 3.413, 13.918], [7.265, 10.205, 12.677], [1.625, 11.503, 12.319], [1.769, 1.226, 8.642], [12.277, 3.333, 4.912], [10.558, 13.127, 12.28], [3.067, 6.752, 2.789], [10.497, 12.238, 5.05], [5.364, 9.436, 9.6], [7.745, 11.425, 2.641], [14.367, 1.842, 7.359], [12.685, 1.493, 8.897], [3.871, 9.377, 14.417], [14.226, 7.883, 7.236], [5.101, 12.4, 14.276], [2.818, 7.379, 13.654], [11.837, 13.835, 8.654], [10.603, 10.935, 9.914], [4.021, 13.258, 4.285], [2.488, 4.818, 9.393], [9.301, 1.964, 3.415], [11.05, 8.518, 5.219], [10.782, 8.778, 13.342], [7.5, 6.969, 3.08], [2.952, 2.813, 2.953], [1.905, 10.227, 5.438], [6.632, 4.66, 9.03], [2.046, 4.786, 7.134], [5.25, 7.649, 8.017], [11.793, 5.695, 7.816], [1.393, 1.111, 3.43], [11.877, 9.498, 8.642], [9.317, 5.154, 5.194], [13.112, 6.407, 0.258], [1.036, 10.751, 1.263], [6.084, 3.97, 3.484], [13.747, 0.346, 12.48], [4.145, 5.074, 6.036], [3.926, 4.612, 14.255], [5.963, 7.566, 1.35], [8.9, 12.199, 0.745], [12.039, 11.043, 2.229], [9.446, 5.963, 0.46], [14.517, 8.644, 3.396], [2.605, 7.188, 9.865], [10.37, 1.971, 13.44], [13.935, 13.204, 4.68], [12.82, 9.402, 12.294], [9.198, 0.826, 7.617], [11.664, 0.065, 2.508], [5.873, 6.795, 12.292], [11.254, 7.589, 3.025], [4.532, 2.402, 0.28], [3.862, 7.15, 4.963], [2.428, 13.761, 2.598], [1.367, 7.653, 11.766], [0.45, 11.28, 8.316], [7.471, 9.934, 6.575], [1.797, 13.259, 10.824], [0.755, 6.457, 3.06], [8.065, 6.699, 11.387], [7.165, 12.62, 9.36], [4.051, 12.161, 7.655], [7.455, 2.017, 6.588], [9.933, 1.681, 11.116], [5.838, 1.783, 12.975], [13.035, 8.156, 10.383], [7.475, 7.653, 7.278], [14.036, 2.608, 11.975], [13.293, 4.117, 0.737]]}}, "structure_relaxed_by_dft": {"cubic_cell_side_angstrom": 14.565, "positions_angstrom": {"As": [[9.208, 7.919, 1.622], [13.547, 13.187, 2.424], [7.489, 10.275, 9.17], [12.312, 12.427, 10.664], [14.06, 10.153, 6.438], [8.28, 13.06, 3.917], [12.249, 6.737, 5.795], [8.614, 12.947, 7.475], [6.192, 5.572, 14.25], [11.908, 14.408, 13.881], [2.435, 13.421, 6.48], [7.34, 2.55, 2.083], [5.008, 10.843, 12.462], [10.433, 3.828, 6.718], [2.538, 10.209, 7.745], [8.018, 4.354, 10.691], [7.541, 12.524, 13.685], [11.482, 14.337, 4.869], [10.654, 3.722, 3.39], [11.336, 6.343, 13.43], [4.659, 2.276, 4.228], [13.95, 9.631, 1.256]], "Se": [[5.896, 0.73, 2.786], [10.333, 3.654, 10.611], [6.063, 2.94, 8.038], [4.869, 1.467, 11.229], [4.314, 13.842, 10.625], [3.218, 1.088, 7.163], [6.826, 12.917, 5.87], [0.871, 12.54, 14.338], [0.553, 3.4, 13.782], [7.4, 10.433, 12.469], [1.529, 11.584, 12.212], [1.786, 1.473, 8.947], [12.212, 3.13, 5.133], [10.724, 12.843, 12.459], [3.218, 7.102, 2.926], [10.326, 12.191, 4.881], [5.216, 9.526, 9.713], [7.553, 11.061, 2.755], [14.4, 1.722, 7.522], [12.559, 1.472, 8.879], [3.938, 9.418, 14.085], [14.044, 7.775, 7.096], [5.241, 12.367, 14.376], [2.979, 7.445, 13.214], [11.719, 13.812, 8.73], [10.551, 10.902, 9.911], [3.791, 13.503, 4.465], [2.4, 4.888, 9.238], [9.145, 1.797, 3.546], [10.841, 8.617, 5.16], [10.873, 8.715, 13.374], [7.47, 6.883, 2.894], [2.777, 3.053, 2.897], [1.74, 10.336, 5.467], [7.577, 4.743, 8.339], [2.151, 4.797, 6.954], [5.32, 7.514, 8.401], [11.42, 5.698, 7.846], [1.2, 1.461, 3.645], [11.753, 9.463, 8.561], [9.485, 5.171, 4.926], [13.307, 6.45, 0.308], [1.401, 10.942, 1.394], [6.064, 4.085, 3.477], [13.771, 0.272, 12.343], [4.319, 5.247, 6.04], [3.957, 4.637, 14.03], [5.991, 7.533, 1.161], [8.933, 11.705, 0.985], [12.296, 11.131, 2.149], [9.639, 5.812, 0.473], [14.369, 8.634, 3.425], [2.357, 7.334, 9.477], [10.344, 1.655, 13.707], [13.718, 13.41, 4.845], [12.847, 9.285, 12.176], [9.025, 0.801, 7.608], [11.585, 0.062, 2.457], [6.043, 6.717, 12.109], [11.234, 7.79, 2.963], [4.5, 2.469, 0.239], [3.994, 7.394, 5.127], [2.085, 13.996, 2.9], [1.34, 7.789, 11.514], [0.382, 11.065, 8.502], [7.374, 9.945, 6.745], [1.962, 13.473, 10.92], [0.921, 6.615, 3.091], [8.286, 6.632, 11.397], [7.222, 12.67, 9.447], [3.975, 12.118, 7.764], [7.269, 1.792, 6.412], [9.814, 1.515, 11.406], [6.073, 1.681, 13.227], [12.866, 8.049, 10.248], [7.505, 7.671, 7.471], [13.89, 2.573, 11.966], [13.525, 4.168, 0.758]]}}, "run_times": ["melt and quench on a learned NEP in LAMMPS, and an anneal on PET-MAD-S 1.6, 6 runs (100 atoms): 903 to 1,246 s each on 4 vCPUs (AMD EPYC).", "r²SCAN+rVV10 relaxation in VASP, 6 runs (100 atoms): 630 to 1,964 s each on 16 vCPUs (AMD EPYC, Intel Xeon).", "r²SCAN response to a field in VASP, 4 runs (100 atoms): 1,509 to 1,774 s each on 16 vCPUs (AMD EPYC).", "r²SCAN+rVV10 force constants in VASP, 4 runs (100 atoms): 351 to 627 s each on 16 vCPUs (AMD EPYC, Intel Xeon).", "r²SCAN+rVV10 elastic constants in VASP, 6 runs (100 atoms): 636 to 1,133 s each on 16 vCPUs (AMD EPYC).", "HSE06 levels in VASP, 4 runs (100 atoms): 142 to 315 s each on 16 vCPUs (AMD EPYC, Intel Xeon).", "r²SCAN optical spectrum in VASP, 4 runs (100 atoms): 361 to 543 s each on 16 vCPUs (AMD EPYC, Intel Xeon)."]}